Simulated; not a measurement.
{"formula": "Cs4BiPa3O12", "space_group": "Im-3m", "property": "band gap", "method": {"name": "HSE06, without phonons or spin–orbit coupling, but for the values that name the coupling", "program": "dft", "known_error": "In our three tests on gaps that end in an empty f level, HSE06 without spin–orbit coupling lay 0 to 1.1 eV above the measured optical gap."}, "notes": ["Whether the gap is direct is left open, since the calculated cell is nearly 4 copies of a smaller one, whose bands it folds together.", "The change that spin–orbit coupling makes to the gap is from HSE06 made self-consistent with it.", "The remaining notes are on the crystal's structure and ground state.", "Few compounds of Pa have been made, so a missing competing phase is likelier than usual.", "The ground state's two gaps alone don't show whether spin–orbit coupling has inverted the bands."], "values": {"band_gap_eV": 2.27, "gap_type": null, "least_direct_gap_eV": null, "band_gap_with_spin_orbit_eV": 2.0}, "structure": {"cell": {"a": 8.792}, "sites": [["Cs", "8c", 0.25, 0.25, 0.25], ["Bi", "2a", 0, 0, 0], ["Pa", "6b", 0, 0.5, 0.5], ["O", "12d", 0.25, 0, 0.5], ["O", "12e", 0.2483, 0, 0]], "relaxed_in": "r²SCAN", "starting_structure": "a calculated one from the Alexandria database"}, "ground_state": {"method": "r²SCAN", "program": "dft", "energy_above_hull_meV_per_atom": 19, "band_gap_eV": 1.36, "band_gap_with_spin_orbit_eV": 1.1, "magnetic_order": "none"}, "run_times": {"this_property": ["HSE06 single point (20 atoms, 4×4×4 k-mesh): 47 s on 16 vCPUs (Intel Xeon).", "HSE06 single point with band energies (20 atoms, 3×3×3 k-mesh, bands at 3 k-points): 1.9 min on 16 vCPUs (AMD EPYC).", "HSE06+SOC single point (20 atoms, 3×3×3 k-mesh): 4.2 min on 16 vCPUs (Intel Xeon).", "Together these used 1.8 vCPU-hours."]}}